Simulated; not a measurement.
{"formula": "Ca3Pd6In2", "space_group": "Im-3m", "property": "relaxed structure and formation energy", "method": {"name": "r²SCAN", "program": "dft", "known_error": "On alloys and other crystals with few anions or none in our tests, it missed measured formation enthalpies by 0.05 eV per atom and volumes by 1.5% on average. Its competing phases and elements may have used any of our builds. Put on one zero, their energies agreed within 0.13 meV per atom in nine of ten, but about one magnetic run in fifty ended in another state."}, "notes": ["A learned potential took the relaxation's first steps, and DFT finished it. No distortion of lower symmetry was looked for, except any that an order of spins or orbitals brings, so the crystal may be unstable against one.", "The hull is built from a list of measured and predicted phases of these elements, in the same method. Most of those were relaxed by a learned potential and then loosely by DFT, which in a few left the potential's cell as it was.", "In our tests the cohesive energies of 22 transition metals missed by 0.4 eV per atom on average, and a compound carries its elements' errors in proportion.", "The states at the Fermi level are averaged over about 0.1 eV.", "The formation energy is relative to fcc Ca, fcc Pd (ferromagnetic in r²SCAN, unlike the real metal; the moments lower that metal by about 10 meV per Pd atom) and tetragonal In.", "Our list of phases has no other structure of this formula, so none was compared."], "values": {"formation_energy_eV_per_atom": -0.71, "energy_above_hull_meV_per_atom": 19, "cohesive_energy_eV_per_atom": 3.95, "band_gap_eV": 0.0, "states_at_fermi_level_per_eV_per_atom": 0.35, "unenhanced_sommerfeld_coefficient_mJ_per_K2_per_mol_of_atoms": 0.83, "density_g_per_cm3": 7.11, "volume_Å3_per_atom": 20.99, "magnetic_order": "none", "dimensions_of_bonding": 3, "is_polar": false, "nearest_neighbours_Å": {"Pd–In": 2.7, "Ca–Pd": 2.96}, "neighbours": {"Ca": "8 Pd (4 at 2.96 and 4 at 3.26 Å) and 4 In at 3.49 Å", "Pd": "2 In at 2.70 Å, 6 Pd (4 at 2.81 and 2 at 3.23 Å) and 4 Ca (2 at 2.96 and 2 at 3.26 Å)", "In": "6 Pd at 2.70 Å and 6 Ca at 3.49 Å [distorted icosahedron]"}, "shortest_distances_of_other_pairs_Å": {"Ca–Ca": 3.76}, "lowest_mixture_of_other_formulas": [{"formula": "Ca2Pd3In", "space_group": "R-3m", "share_of_atoms": 0.364, "formation_energy_eV_per_atom": -0.752, "structure_is_from": "Alexandria"}, {"formula": "CaPd3In2", "space_group": "P6mm", "share_of_atoms": 0.364, "formation_energy_eV_per_atom": -0.715, "structure_is_from": "our own calculations"}, {"formula": "CaPd2", "space_group": "Fd-3m", "share_of_atoms": 0.273, "formation_energy_eV_per_atom": -0.716, "structure_is_from": "the Materials Project"}], "energy_above_that_mixture_meV_per_atom": 19}, "structure": {"cell": {"a": 9.738}, "sites": [["Ca", "12e", 0.307, 0, 0], ["Pd", "24h", 0, 0.3342, 0.3342], ["In", "8c", 0.25, 0.25, 0.25]], "relaxed_in": "r²SCAN", "before_relaxation": {"source": "a calculated one from the Alexandria database", "space_group": "Im-3m", "cell": {"a": 9.813}, "sites": [["Ca", "12e", 0.3051, 0, 0], ["Pd", "24h", 0, 0.3349, 0.3349], ["In", "8c", 0.25, 0.25, 0.25]]}}, "notes_on_the_results": {"notes": ["The relaxed crystal is itself among the listed phases, one from Alexandria.", "No lower state came from starting with parallel or opposed spins."]}, "run_times": {"relaxation_and_ground_state": ["The learned potential PET-MAD, first guess at the structure, which DFT may not use (22 atoms): 16 s on 4 vCPUs (Intel Xeon).", "r²SCAN single point, 4 runs (22 atoms): from 31 s (5×5×5 k-mesh, light settings) to 57 s (6×6×6 k-mesh) on 4 vCPUs (Intel Xeon), summing to 2.8 min.", "r²SCAN single point, 9 runs (spin-polarised, light settings): from 11 s (22 atoms, 5×5×5 k-mesh) to 58 s (44 atoms, 54 k-points) on 16 vCPUs, summing to 3.9 min.", "r²SCAN relaxation (22 atoms, 5×5×5 k-mesh, 5 steps): 21 s on 16 vCPUs (Intel Xeon).", "r²SCAN single point with band energies (22 atoms, 5×5×5 k-mesh, bands at 29 k-points): 13 s on 16 vCPUs (AMD EPYC).", "Together these used 84 vCPU-minutes."]}}